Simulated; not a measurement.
{"formula": "Sc2HfS4", "space_group": "Cmmm", "property": "plasma frequency and Fermi velocity", "method": {"name": "r²SCAN", "program": "The DFT code and BoltzTraP2 26.3.1", "known_error": "In our tests on 28 metals, its plasma frequencies missed the measured ones by 13% in the median and were mostly too high, most of all in the magnets Fe and FeSn, at 1.7 and 2.6 times the measured."}, "notes": ["BoltzTraP2 interpolated the bands from 11988 irreducible k-points. The sums over the Fermi surface are at 300 K, without spin–orbit coupling. The plasma frequency is Drude's, unscreened. All electrons are taken to have one mean free path λ, which isn't calculated. Correlations that make electrons heavier are left out."], "values": {"plasma_frequency_eV": 4.19, "rms_fermi_velocity_1e5_m_per_s": 5.62, "resistivity_times_mean_free_path_1e-16_ohm_m2": 16.7, "lowest_plasma_frequency_eV": 3.86, "highest_plasma_frequency_eV": 4.64, "resistivity_times_mean_free_path_along_best_axis_1e-16_ohm_m2": 14.2, "resistivity_times_mean_free_path_along_worst_axis_1e-16_ohm_m2": 19.5}, "structure": {"cell": {"a": 7.399, "b": 10.268, "c": 3.636}, "sites": [["Sc", "4e", 0.25, 0.25, 0], ["Hf", "2c", 0.5, 0, 0.5], ["S", "4g", 0.2552, 0, 0], ["S", "4j", 0, 0.2477, 0.5]], "relaxed_in": "r²SCAN", "starting_structure": "a calculated one from the Alexandria database"}, "ground_state": {"method": "r²SCAN", "program": "dft", "energy_above_hull_meV_per_atom": 10, "magnetic_order": "none"}, "notes_on_the_results": {"notes": ["The plasma frequency is 4.64 eV along c, 4.03 along b and 3.86 along a, with a root mean square of 4.19. On their own k-mesh, these sums have 0.42 states per eV and atom at the Fermi level.", "The resistivity times λ is 14.2 × 10⁻¹⁶ Ω m² along c, 17.5 along b and 19.5 along a, with a harmonic mean of 16.7."]}, "run_times": {"this_property": ["r²SCAN single point with band energies (7 atoms, 336 k-points, bands at 112 k-points): 12 s on 4 vCPUs (AMD EPYC).", "r²SCAN single point with band energies, 15 runs (7 atoms, 336 k-points): from 9 s (bands at 250 k-points) to 36 s (bands at 2,398 k-points) on 16 vCPUs (AMD EPYC), summing to 5.3 min.", "BoltzTraP2, band interpolation and Boltzmann transport, 4 runs (7 atoms, 4 bands): from 4 s (112 irreducible k-points) to 18 s (1,612 irreducible k-points) on 4 vCPUs (AMD EPYC), summing to 31 s.", "BoltzTraP2, band interpolation and Boltzmann transport, 2 runs (7 atoms, 4 bands): 72 s (4,394 irreducible k-points) and 9.0 min (11,988 irreducible k-points) on 32 vCPUs (AMD EPYC).", "Together these used 6.9 vCPU-hours."]}}